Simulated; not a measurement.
{"formula": "InPO4", "space_group": "Cmcm", "property": "Seebeck coefficient against doping and temperature", "of": {"carriers": "electrons"}, "method": {"name": "Boltzmann equation at a constant relaxation time, on HSE06's bands with spin–orbit coupling, as our own script fitted them to its levels and r²SCAN's", "program": "The DFT code and BoltzTraP2 26.3.1"}, "notes": ["BoltzTraP2 interpolated the bands from 131 k-points that symmetry leaves distinct, and misses further points near the edges by about 1 meV.", "Each mass is that of one parabolic band with as many electrons and the same conductivity or Seebeck coefficient.", "The values without an axis are for grains of all orientations side by side.", "While one sign of carrier conducts, the coefficient depends on how the relaxation time changes with energy, and not on its length. The second set of values has scattering in proportion to the density of states, which in doped crystals missed measurements by more, nearly always falling short, and sometimes had the wrong sign.", "The highest power factor is sought among the dopings of 10¹⁷ to 10²¹ per cm³ that give the coefficient the carriers' own sign, and leave the Fermi level within 0.5 eV of the gap.", "Doping only moves the Fermi level in the static crystal's bands, which is crude at 10²¹ per cm³. Phonon drag and polarons are left out, and whether the crystal can be so doped or so heated isn't calculated.", "The remaining notes are on the crystal's structure and ground state.", "The gap in r²SCAN is typically 20 to 30% too narrow, by our tests."], "caution": "Some of these results are doubtful; see the notes after them.", "values": {"net_doping_per_cm3": [1e+18, 1e+19, 1e+20, 1e+21], "seebeck_coefficient_microvolt_per_K": {"300 K": [-369, -182, -54, null], "600 K": [-460, -266, -101, null], "900 K": [-513, -317, -139, null]}, "seebeck_coefficient_with_scattering_by_density_of_states_microvolt_per_K": {"300 K": [-320, -141, -34, null], "600 K": [-411, -219, -69, null], "900 K": [-464, -269, -99, null]}, "seebeck_coefficient_by_axis_microvolt_per_K": {"a": {"300 K": [-368, -182, -54, null], "600 K": [-459, -265, -101, null], "900 K": [-513, -317, -139, null]}, "b": {"300 K": [-369, -182, -54, null], "600 K": [-459, -265, -101, null], "900 K": [-513, -317, -139, null]}, "c": {"300 K": [-369, -182, -54, null], "600 K": [-460, -266, -102, null], "900 K": [-514, -318, -140, null]}}, "conductivity_over_relaxation_time_1e18_per_ohm_m_s": {"300 K": [0.073, 0.72, 6.9, null], "600 K": [0.071, 0.71, 6.8, null], "900 K": [0.069, 0.69, 6.7, null]}, "conductivity_over_relaxation_time_by_axis_1e18_per_ohm_m_s": {"a": {"300 K": [0.072, 0.71, 6.7, null], "600 K": [0.07, 0.69, 6.6, null], "900 K": [0.068, 0.68, 6.5, null]}, "b": {"300 K": [0.073, 0.73, 6.9, null], "600 K": [0.071, 0.71, 6.8, null], "900 K": [0.069, 0.69, 6.7, null]}, "c": {"300 K": [0.074, 0.73, 7.0, null], "600 K": [0.072, 0.72, 6.9, null], "900 K": [0.071, 0.7, 6.8, null]}}, "fermi_level_above_the_conduction_band_bottom_eV": {"300 K": [-0.04, 0.03, 0.2, null], "600 K": [-0.15, -0.02, 0.19, null], "900 K": [-0.27, -0.08, 0.17, null]}, "conductivity_mass_in_electron_masses": {"300 K": [0.39, 0.39, 0.41, null], "600 K": [0.4, 0.4, 0.41, null], "900 K": [0.41, 0.41, 0.42, null]}, "seebeck_mass_in_electron_masses": {"300 K": [0.38, 0.38, 0.39, null], "600 K": [0.38, 0.39, 0.39, null], "900 K": [0.39, 0.39, 0.39, null]}, "highest_power_factor_over_relaxation_time_1e10_W_per_m_K2_s": {"300 K": 2.6, "600 K": 7.2, "900 K": 13}, "doping_at_that_power_factor_per_cm3": {"300 K": 2e+19, "600 K": 6e+19, "900 K": 1e+20}, "seebeck_coefficient_at_that_power_factor_microvolt_per_K": {"300 K": -129, "600 K": -131, "900 K": -134}, "gap_of_these_bands_eV": 4.46}, "structure": {"cell": {"a": 5.334, "b": 8.029, "c": 6.813}, "sites": [["In", "4a", 0, 0, 0], ["P", "4c", 0, 0.3528, 0.25], ["O", "8f", 0, 0.2537, 0.0609], ["O", "8g", 0.239, 0.4666, 0.25]], "relaxed_in": "r²SCAN", "starting_structure": "a measured one from the Crystallography Open Database"}, "ground_state": {"method": "r²SCAN", "program": "dft", "energy_above_hull_meV_per_atom": 0, "magnetic_order": "none"}, "notes_on_the_results": {"notes": ["The bands are r²SCAN's, corrected by a fit to HSE06's own levels at 48 k-points. Near the edges the fit misses a point that is left out of it by about 4 meV, on average.", "The bands have a gap of 4.46 eV, against a gap of 3.31 eV in r²SCAN with spin–orbit coupling.", "Within 0.3 eV of their bottom, the conduction bands have minima at Γ (one valley).", "A null Seebeck coefficient at one doping is where the Fermi level would lie over 0.5 eV beyond the gap, which wasn't calculated."], "on_the_method": {"known_error": "In our only tests with gaps over 1 eV in r²SCAN, on three oxides and TiCoSb, whose gaps reach 2.2 eV, it fell short of all 14 measured coefficients, typically by a third."}}, "run_times": {"this_property": ["r²SCAN+SOC single point with band energies, 4 runs (12 atoms, 60 k-points): from 8 s (bands at 12 k-points) to 18 s (bands at 90 k-points) on 16 vCPUs (AMD EPYC), summing to 46 s.", "Gaussian-process model of a hybrid's correction to the bands, 3 runs: 1 to 2 s each on 4 vCPUs, summing to 4 s.", "HSE06+SOC single point with band energies, 2 runs (12 atoms, 36 k-points, light settings): 69 s (bands at 16 k-points) and 74 s (bands at 20 k-points) on 16 vCPUs (AMD EPYC).", "BoltzTraP2, band interpolation and Boltzmann transport (12 atoms, 7 bands, 131 irreducible k-points): 5 s on 4 vCPUs (Intel Xeon).", "BoltzTraP2, band interpolation and search for valleys (12 atoms, 7 bands, 131 irreducible k-points): 2 s on 4 vCPUs (Intel Xeon).", "Together these used 51 vCPU-minutes."]}}